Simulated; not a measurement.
{"series": "Permittivity and gap: perovskite SrTiO₃ with n times 1 Zn for Sr, with its cations in a quasi-random order, stress-free", "what_changes": "the share", "about": "These values are gathered from the members' own records, and the series may have further members that aren't given here. A pair of members is compared in the methods that have both. The methods disagree on it if two put it in opposite orders, each by more than any stated margin, and it's otherwise too close to tell if one is within that margin. Signs are counted likewise. A percentage is null where the mean size is within the margin. Agreement between methods doesn't show that they're right.", "quantities": [{"quantity": "1000 over the mean static permittivity", "methods_and_checks": [{"for": ["n = 0"], "about": "DFT in VASP at 0 K, in small ordered cells, from structures that the learned potential PET-MAD proposed. Each functional has its own relaxations. A ferroelectric cell's permittivity is that of one frozen domain. So a dopant or strain that makes it more polar can lower it here, and yet raise it at room temperature, by bringing the Curie point nearer. No such permittivity has a check against measurements. Of the checks against measurements that bear on such cells, r²SCAN+rVV10 passed 2 and missed 2, as the members' records say. Undoped SrTiO₃ is slightly ferroelectric here in r²SCAN+rVV10 and PBEsol, but not in the LDA, so a change that undoes this can raise its permittivity. The real crystal isn't polar even when cold, because of its ions' quantum motion, which is left out here."}, {"for": ["n = 1 in 8 formula units, Sr₇ZnTi₈O₂₄", "n = 1 in 4 formula units, Sr₃ZnTi₄O₁₂"], "about": "DFT in VASP at 0 K, in small ordered cells, from structures that the learned potential PET-MAD proposed. Each functional has its own relaxations. A ferroelectric cell's permittivity is that of one frozen domain. So a dopant or strain that makes it more polar can lower it here, and yet raise it at room temperature, by bringing the Curie point nearer. No such permittivity has a check against measurements. Of the checks against measurements that bear on such cells, r²SCAN+rVV10 passed 2 and missed 3, as the members' records say. It missed the check of changes with doping and alloying. A doped cell is one arrangement in one shape of cell, either of which can decide the sign of a change. Undoped SrTiO₃ is slightly ferroelectric here in r²SCAN+rVV10 and PBEsol, but not in the LDA, so a change that undoes this can raise its permittivity. The real crystal isn't polar even when cold, because of its ions' quantum motion, which is left out here."}], "members": [{"member": "n = 0", "note": "By formal charges, its ions' shifts give a polarisation in µC/cm² of 8.6 in r²SCAN+rVV10, 13.5 in PBEsol and 0 in the LDA. Its own record lists a doubt.", "r²SCAN+rVV10": 1.5, "PBEsol": 3.1, "LDA": 1.5}, {"member": "n = 1 in 8 formula units, Sr₇ZnTi₈O₂₄", "note": "By formal charges, its ions' shifts give a polarisation in µC/cm² of 29.3 in r²SCAN+rVV10, 30.2 in PBEsol and 27.6 in the LDA. Its own record lists a doubt.", "r²SCAN+rVV10": 10.9, "PBEsol": 9.2, "LDA": 12.2}, {"member": "n = 1 in 4 formula units, Sr₃ZnTi₄O₁₂", "note": "By formal charges, its ions' shifts give a polarisation in µC/cm² of 41.7 in r²SCAN+rVV10, 43.3 in PBEsol and 39.2 in the LDA. Its own record lists a doubt.", "r²SCAN+rVV10": 16.4, "PBEsol": 15.5, "LDA": 17.4}], "agreement": {"margin": 0.4, "all methods": {"on_each_member's_sign": {"agree": 3, "disagree": 0}, "on_each_pair's_order": {"agree": 3, "disagree": 0}}, "PBEsol against r²SCAN+rVV10": {"on_each_member's_sign": {"agree": 3, "disagree": 0}, "on_each_pair's_order": {"agree": 3, "disagree": 0}, "mean_difference": -0.333, "mean_absolute_difference_as_percent_of_the_mean_size": 14.6, "mean_absolute_difference_in_changes_between_members_as_percent_of_their_mean_size": 22.1}, "LDA against r²SCAN+rVV10": {"on_each_member's_sign": {"agree": 3, "disagree": 0}, "on_each_pair's_order": {"agree": 3, "disagree": 0}, "mean_difference": 0.767, "mean_absolute_difference_as_percent_of_the_mean_size": 8.0, "mean_absolute_difference_in_changes_between_members_as_percent_of_their_mean_size": 8.7}}}, {"quantity": "the permittivity between fields of ±1 MV/cm along the most polarisable axis", "methods_and_checks": [{"for": ["n = 0"], "about": "DFT in VASP at 0 K, in small ordered cells, from structures that the learned potential PET-MAD proposed. Each functional has its own relaxations. Of the checks against measurements that bear on such cells, r²SCAN+rVV10 passed none and missed 1, as the members' records say."}, {"for": ["n = 1 in 8 formula units, Sr₇ZnTi₈O₂₄", "n = 1 in 4 formula units, Sr₃ZnTi₄O₁₂"], "about": "DFT in VASP at 0 K, in small ordered cells, from structures that the learned potential PET-MAD proposed. Each functional has its own relaxations. Of the checks against measurements that bear on such cells, r²SCAN+rVV10 passed none and missed 1, as the members' records say. A doped cell is one arrangement in one shape of cell, either of which can decide the sign of a change."}], "members": [{"member": "n = 0", "note": "The field switches it in r²SCAN+rVV10 and PBEsol. Its own record lists a doubt.", "r²SCAN+rVV10": 239.0, "PBEsol": 267.0, "LDA": 195.0}, {"member": "n = 1 in 8 formula units, Sr₇ZnTi₈O₂₄", "note": "Its own record lists a doubt.", "r²SCAN+rVV10": 124.0, "PBEsol": 137.0, "LDA": 115.0}, {"member": "n = 1 in 4 formula units, Sr₃ZnTi₄O₁₂", "note": "Its own record lists a doubt.", "r²SCAN+rVV10": 87.7, "PBEsol": 90.0, "LDA": 80.5}], "agreement": {"margin": 5.8, "all methods": {"on_each_member's_sign": {"agree": 3, "disagree": 0}, "on_each_pair's_order": {"agree": 3, "disagree": 0}}, "PBEsol against r²SCAN+rVV10": {"on_each_member's_sign": {"agree": 3, "disagree": 0}, "on_each_pair's_order": {"agree": 3, "disagree": 0}, "mean_difference": 14.4, "mean_absolute_difference_as_percent_of_the_mean_size": 9.6, "mean_absolute_difference_in_changes_between_members_as_percent_of_their_mean_size": 17.0}, "LDA against r²SCAN+rVV10": {"on_each_member's_sign": {"agree": 3, "disagree": 0}, "on_each_pair's_order": {"agree": 3, "disagree": 0}, "mean_difference": -20.1, "mean_absolute_difference_as_percent_of_the_mean_size": 13.4, "mean_absolute_difference_in_changes_between_members_as_percent_of_their_mean_size": 24.3}}}, {"quantity": "the gap, in eV", "methods_and_checks": [{"for": ["n = 0"], "about": "DFT in VASP at 0 K, in small ordered cells, from structures that the learned potential PET-MAD proposed. Each functional has its own relaxations, but for the hybrids and any G₀W₀, which are on the r²SCAN+rVV10 structures. Of the checks against measurements that bear on such cells, HSE06 passed 1 and missed none, as the members' records say."}, {"for": ["n = 1 in 8 formula units, Sr₇ZnTi₈O₂₄", "n = 1 in 4 formula units, Sr₃ZnTi₄O₁₂"], "about": "DFT in VASP at 0 K, in small ordered cells, from structures that the learned potential PET-MAD proposed. Each functional has its own relaxations, but for the hybrids and any G₀W₀, which are on the r²SCAN+rVV10 structures. Of the checks against measurements that bear on such cells, HSE06 passed 1 and missed none, as the members' records say. A doped cell is one arrangement in one shape of cell, either of which can decide the sign of a change."}], "members": [{"member": "n = 0", "note": "Its own record lists a doubt.", "r²SCAN+rVV10": 2.38, "PBEsol": 2.12, "LDA": 1.98, "HSE06": 3.49, "dielectric-dependent hybrid": 3.42}, {"member": "n = 1 in 8 formula units, Sr₇ZnTi₈O₂₄", "note": "Its own record lists a doubt.", "r²SCAN+rVV10": 2.6, "PBEsol": 2.22, "LDA": 2.17, "HSE06": 3.74, "dielectric-dependent hybrid": 3.74}, {"member": "n = 1 in 4 formula units, Sr₃ZnTi₄O₁₂", "note": "Its own record lists a doubt.", "r²SCAN+rVV10": 2.75, "PBEsol": 2.36, "LDA": 2.35, "HSE06": 3.93, "dielectric-dependent hybrid": 3.94}], "agreement": {"margin": 0.02, "all methods": {"on_each_member's_sign": {"agree": 3, "disagree": 0}, "on_each_pair's_order": {"agree": 3, "disagree": 0}}, "PBEsol against r²SCAN+rVV10": {"on_each_member's_sign": {"agree": 3, "disagree": 0}, "on_each_pair's_order": {"agree": 3, "disagree": 0}, "mean_difference": -0.343, "mean_absolute_difference_as_percent_of_the_mean_size": 13.3, "mean_absolute_difference_in_changes_between_members_as_percent_of_their_mean_size": 35.1}, "LDA against r²SCAN+rVV10": {"on_each_member's_sign": {"agree": 3, "disagree": 0}, "on_each_pair's_order": {"agree": 3, "disagree": 0}, "mean_difference": -0.41, "mean_absolute_difference_as_percent_of_the_mean_size": 15.9, "mean_absolute_difference_in_changes_between_members_as_percent_of_their_mean_size": 8.1}, "HSE06 against r²SCAN+rVV10": {"on_each_member's_sign": {"agree": 3, "disagree": 0}, "on_each_pair's_order": {"agree": 3, "disagree": 0}, "mean_difference": 1.14, "mean_absolute_difference_as_percent_of_the_mean_size": 44.4, "mean_absolute_difference_in_changes_between_members_as_percent_of_their_mean_size": 18.9}, "dielectric-dependent hybrid against r²SCAN+rVV10": {"on_each_member's_sign": {"agree": 3, "disagree": 0}, "on_each_pair's_order": {"agree": 3, "disagree": 0}, "mean_difference": 1.12, "mean_absolute_difference_as_percent_of_the_mean_size": 43.6, "mean_absolute_difference_in_changes_between_members_as_percent_of_their_mean_size": 40.5}}}]}